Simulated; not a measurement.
{"formula": "Ni5CoBr12", "space_group": "C2/m", "property": "magnetic ground state among collinear orders", "method": {"name": "r²SCAN+U+rVV10 (U = 2.4 eV on Ni and 2.3 eV on Co)", "program": "dft", "known_error": "On oxides and halides with a U in our tests, it told rightly whether a magnet has a net moment or is an antiferromagnet in 158 of 184, missed measured ordered moments by 0.3 μB on average, and gave an order to 10 of 11 that really have none. Its competing phases and elements may have used any of our builds. Put on one zero, their energies agreed within 0.13 meV per atom in nine of ten, but about one magnetic run in fifty ended in another state."}, "notes": ["The moments are spins alone, and a site's is that within a sphere whose radius is about 0.4 of its atom's shortest bond.", "A label such as Ni1 counts that element's sites, in the structure's order.", "In our tests on five chlorides and bromides, the gap in r²SCAN with a U was up to 1.5 eV too narrow."], "caution": "Some of these results are doubtful; see the notes after them.", "values": {"magnetic_order": "ferrimagnetic", "kind_of_order_is_decided_in_this_method": true, "net_moment_μB_per_formula_unit": 1.0, "magnetisation_T": 0.027, "site_moments_μB": {"Ni1": -1.62, "Ni2": -1.62, "Ni3": 1.62, "Co": 2.66, "Br1": 0.13, "Br2": -0.14, "Br3": -0.14, "Br4": 0.13}, "list_of_orders": [{"order": "the ground state's order (spins opposed in none of the Ni1–Ni2 pairs at 3.67 Å, none of the Co–Ni3 pairs at 3.67 Å and all of the Ni1–Ni3 pairs at 6.49 Å)", "energy_meV_per_magnetic_atom": -2.1}, {"order": "spins opposed in none of the Ni1–Ni2 pairs at 3.67 Å, none of the Co–Ni3 pairs at 3.67 Å and half of the Ni1–Ni3 pairs at 6.49 Å", "energy_meV_per_magnetic_atom": -1.1}, {"order": "parallel spins", "energy_meV_per_magnetic_atom": 0}, {"order": "Co opposed to Ni (spins opposed in none of the Ni1–Ni2 pairs at 3.67 Å, all of the Co–Ni3 pairs at 3.67 Å and none of the Ni1–Ni3 pairs at 6.49 Å)", "energy_meV_per_magnetic_atom": 0.8}, {"order": "spins opposed in all of the Ni1–Ni2 pairs at 3.67 Å, none of the Co–Ni3 pairs at 3.67 Å and none of the Ni1–Ni3 pairs at 6.49 Å", "energy_meV_per_magnetic_atom": 3.2}]}, "structure": {"cell": {"a": 6.362, "b": 11.019, "c": 12.427, "beta": 80.18}, "sites": [["Ni", "2a", 0, 0, 0], ["Ni", "4g", 0, 0.3334, 0], ["Ni", "4h", 0, 0.1667, 0.5], ["Co", "2d", 0, 0.5, 0.5], ["Br", "4i", 0.1229, 0, 0.6175], ["Br", "4i", 0.2946, 0, 0.1165], ["Br", "8j", 0.2055, 0.1666, 0.8835], ["Br", "8j", 0.1298, 0.331, 0.6175]], "relaxed_in": "r²SCAN+U+rVV10 (U = 2.4 eV on Ni and 2.3 eV on Co)", "starting_structure": "a calculated one from the Alexandria database"}, "ground_state": {"method": "r²SCAN+U+rVV10", "program": "dft", "energy_above_hull_meV_per_atom": 0}, "notes_on_the_results": {"notes": ["By their coarse meshes of k-points, the list's energies can be several meV off.", "Spins are parallel out to 6.36 Å, and opposed in all of the Co–Ni1 pairs at 6.48 Å and in all of the Co–Ni2 pairs at 6.48 Å.", "This is the lowest state found from 51 collinear starts. The list's distances and energies, per Ni or Co atom, are from rougher runs with fewer k-points, on the structure relaxed from parallel spins. With the two compared states relaxed and with the full k-points, this state lies 2.2 meV per Ni or Co atom below parallel spins. The list leaves out further states, from +0.1 up.", "The electrons with a U may settle in several states, and this is the lowest that a search found in this cell."]}}